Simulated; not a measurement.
{"formula": "BaPt6Ga4", "space_group": "P-6m2", "property": "relaxed structure and formation energy", "method": {"name": "r²SCAN", "program": "our DFT code", "known_error": "On alloys and other crystals with few anions or none in our tests, it missed measured formation enthalpies by 0.05 eV per atom and volumes by 1.5% on average. Its competing phases and elements may have used any of our builds. Put on one zero, their energies agreed within 0.13 meV per atom in nine of ten, but about one magnetic run in fifty ended in another state."}, "notes": ["A learned potential took the relaxation's first steps, and DFT finished it. No distortion of lower symmetry was looked for, except any that an order of spins or orbitals brings, so the crystal may be unstable against one.", "The values with spin–orbit coupling rest on a further run, with no atom moved. All the others leave it out. In our tests on six compounds, our DFT code and VASP differed by 0.01 eV per atom on average in the coupling's effect on the formation energy.", "The hull is built from a list of measured and predicted phases of these elements, in the same method. Most of those were relaxed by a learned potential and then loosely by DFT, which in a few left the potential's cell as it was.", "In our tests the cohesive energies of 22 transition metals missed by 0.4 eV per atom on average, and a compound carries its elements' errors in proportion.", "The states at the Fermi level are averaged over about 0.1 eV.", "A label such as Pt1 counts that element's sites, in the structure's order.", "The formation energy is relative to bcc Ba, fcc Pt and α-Ga.", "Our list of phases has no other structure of this formula, so none was compared."], "structure": {"cell": {"a": 7.371, "c": 4.007}, "sites": [["Ba", "1a", 0, 0, 0], ["Pt", "3j", 0.5328, 0.4672, 0], ["Pt", "3k", 0.2025, 0.7975, 0.5], ["Ga", "1c", "1/3", "2/3", 0], ["Ga", "3k", 0.7989, 0.2011, 0.5]], "relaxed_in": "r²SCAN", "before_relaxation": {"source": "a calculated one from the Alexandria database", "space_group": "P-6m2", "cell": {"a": 7.438, "c": 4.049}, "sites": [["Ba", "1a", 0, 0, 0], ["Pt", "3j", 0.5334, 0.4666, 0], ["Pt", "3k", 0.2027, 0.7973, 0.5], ["Ga", "1c", "1/3", "2/3", 0], ["Ga", "3k", 0.7994, 0.2006, 0.5]]}}, "values": {"formation_energy_eV_per_atom": -0.743, "energy_above_hull_meV_per_atom": 38, "cohesive_energy_eV_per_atom": 5.06, "band_gap_eV": 0.0, "states_at_fermi_level_per_eV_per_atom": 0.47, "unenhanced_sommerfeld_coefficient_mJ_per_K2_per_mol_of_atoms": 1.11, "density_g_per_cm3": 13.97, "volume_Å3_per_atom": 17.14, "magnetic_order": "none", "formation_energy_with_spin_orbit_eV_per_atom": -0.706, "band_gap_with_spin_orbit_eV": 0.0, "states_at_fermi_level_with_spin_orbit_per_eV_per_atom": 0.43, "dimensions_of_bonding": 3, "is_polar": false, "nearest_neighbours_Å": {"Pt–Ga": 2.55, "Ba–Ga": 3.26}, "neighbours": {"Ba": "6 Ga at 3.26 Å and 12 Pt (6 at 3.27 and 6 at 3.71 Å)", "Pt1": "5 Ga (1 at 2.55 and 4 at 2.63 Å), 6 Pt (2 at 2.96 and 4 at 3.01 Å) and 2 Ba at 3.71 Å", "Pt2": "4 Ga (2 at 2.58 and 2 at 2.61 Å), 6 Pt (2 at 2.89 and 4 at 3.01 Å) and 2 Ba at 3.27 Å [distorted cuboctahedron]", "Ga1": "9 Pt (3 at 2.55 and 6 at 2.61 Å) [tricapped trigonal prism]", "Ga2": "6 Pt (2 at 2.58 and 4 at 2.63 Å), 2 Ga at 2.92 Å and 2 Ba at 3.26 Å"}, "lowest_mixture_of_other_formulas": [{"formula": "PtGa", "space_group": "P6_3/mmc", "share_of_atoms": 0.455, "formation_energy_eV_per_atom": -0.708, "structure_is_from": "Alexandria"}, {"formula": "Ba3Pt11Ga4", "space_group": "C2/m", "share_of_atoms": 0.409, "formation_energy_eV_per_atom": -0.824, "structure_is_from": "our own calculations"}, {"formula": "BaPt3Ga2", "space_group": "P6/mmm", "share_of_atoms": 0.136, "formation_energy_eV_per_atom": -0.895, "structure_is_from": "OQMD"}], "energy_above_that_mixture_meV_per_atom": 38}, "notes_on_the_results": {"notes": ["The relaxed crystal is itself among the listed phases, one from Alexandria.", "No lower state came from starting with parallel spins."]}, "run_times": {"relaxation_and_ground_state": ["The learned potential PET-MAD, first guess at the structure, which DFT may not use (11 atoms): 9 s on 4 vCPUs (Intel Xeon).", "Our DFT code, r²SCAN single point, 5 runs (11 atoms): from 18 s (225 k-points, light settings) to 46 s (588 k-points) on 4 vCPUs (AMD EPYC), summing to 2.5 min.", "Our DFT code, r²SCAN relaxation (11 atoms, 225 k-points, 5 steps): 29 s on 4 vCPUs (AMD EPYC).", "Our DFT code, r²SCAN single point with band energies (11 atoms, 270 k-points, bands at 120 k-points): 18 s on 16 vCPUs (AMD EPYC).", "Our DFT code, r²SCAN single point with density of states (11 atoms, 112 k-points, 896-point k-mesh for the density of states): 28 s on 4 vCPUs (AMD EPYC).", "Our DFT code, r²SCAN+SOC single point with density of states (11 atoms, 112 k-points, 896-point k-mesh for the density of states): 28 s on 16 vCPUs (AMD EPYC).", "Together these used 27 vCPU-minutes."]}}